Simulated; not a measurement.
{"formula": "Y3Fe4Si4", "space_group": "I-43m", "property": "magnetocrystalline anisotropy and orbital moments", "method": {"name": "r²SCAN with spin–orbit coupling, by second variation with a local stand-in for r²SCAN's exchange–correlation kernel in the spins' response", "program": "dft", "known_error": "We haven't tested its orbital moments against measurements."}, "notes": ["Orbital moments are means over a site's atoms, within atomic spheres, in second variation, and positive where parallel to the atom's spin.", "The finest k-mesh has 125 points, with 204 empty bands and a smearing of 0.1 eV.", "The remaining notes are on the crystal's structure and ground state.", "r²SCAN puts the magnetic metals Cr, Fe and Co too low in energy beside many of their compounds, so one that has been made can seem unstable, most of all where that element is among its competing phases.", "r²SCAN can give a metal moments that are too large, or that the real one lacks, and can choose the wrong order."], "structure": {"cell": {"a": 7.214}, "sites": [["Y", "6b", 0, 0.5, 0.5], ["Fe", "8c", 0.1294, 0.1294, 0.1294], ["Si", "8c", 0.3095, 0.3095, 0.3095]], "relaxed_in": "r²SCAN", "starting_structure": "a calculated one from the Alexandria database"}, "values": {"anisotropy_constant_MJ_per_m3": null, "orbital_moments_μB": {"spins along a": {"Y": -0.002, "Fe": 0.064}}}, "ground_state": {"method": "r²SCAN", "program": "dft", "energy_above_hull_meV_per_atom": 118, "magnetic_order": "antiferromagnetic"}, "notes_on_the_results": {"notes": ["In the calculated order, spins are parallel out to 2.64 Å, and opposed in all of the Fe–Fe pairs at 4.37 Å and in none at 5.66 Å. The real crystal's pattern can be another.", "Spin–orbit coupling is added to the collinear state by second variation. In r²SCAN the spin moments within atomic spheres are Y ±0.05, Fe ±2.05 μB.", "The crystal and its order are cubic, so to second order in the coupling no direction is favoured. The fourth-order constant that is left isn't calculated. In a metal it is usually some hundredths of a MJ/m³, but can be much more where an atom has a large orbital moment."]}, "run_times": {"this_property": ["r²SCAN single point with force-theorem magnetic anisotropy (22 atoms, 5×5×5 k-mesh, spin-polarised): 37 s on 16 vCPUs (AMD EPYC)."]}}